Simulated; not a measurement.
{"formula": "ZnS", "space_group": "F-43m", "property": "relaxed structure and ground state", "method": {"name": "revPBE", "program": "dft", "in_general": "The crystal is relaxed with density functional theory in a plane-wave PAW code, using revPBE, a GGA functional, with spin. DFT starts from a learned potential's guess (PET-MAD or PET-OMat) where that lies near the starting structure, and from the starting structure too where the guess goes far. A few collinear magnetic orders are tried wherever a moment survives, and the relaxation keeps the starting symmetry unless such an order lowers it. All this is at 0 K, for perfectly ordered crystals, without zero-point energy, spin–orbit coupling, a Hubbard U or long-range dispersion forces."}, "structure": {"cell": {"a": 5.493}, "sites": [["Zn", "4a", 0, 0, 0], ["S", "4c", 0.25, 0.25, 0.25]], "relaxed_in": "revPBE", "starting_structure": "a measured one from the Crystallography Open Database", "before_relaxation": {"space_group": "F-43m", "cell": {"a": 5.409}, "sites": [["Zn", "4a", 0, 0, 0], ["S", "4c", 0.25, 0.25, 0.25]]}}, "values": {"volume_Å3_per_atom": 20.71, "density_g_per_cm3": 3.91, "formation_energy_eV_per_atom": -0.784, "band_gap_eV": 2.03, "least_direct_gap_eV": 2.03, "magnetic_order": "none"}, "measured": ["Measured at an unlisted temperature: a = 5.409 Å (Skinner, American Mineralogist 46, 1399, 1961; COD 9000107). The relaxed volume is 4.7% larger."], "notes_on_the_results": {"notes": ["Relaxed ZnS: space group F-43m, 2 atoms in the primitive cell, 20.71 Å³ per atom, 3.91 g/cm³", "Neighbours: Zn has 4 S at 2.38 Å [ZnS₄ tetrahedron]. S has 4 Zn at 2.38 Å. The shortest Zn–Zn distance is 3.88 Å.", "Formation energy: −0.784 eV per atom, from hcp Zn (space group P6_3/mmc) and orthorhombic S₈ (space group Fddd).", "Magnetism: no moments survive from a start with parallel spins.", "Band gap (revPBE): 2.03 eV, direct, at Γ."]}, "run_times": {"this_calculation": ["revPBE single point, 2 runs (2 atoms): 2 s (1,024 k-points) and 4 s (6×6×6 k-mesh, spin-polarised) on 4 vCPUs (Intel Xeon).", "revPBE relaxation (2 atoms, 6×6×6 k-mesh, 5 steps): 8 s on 4 vCPUs (Intel Xeon).", "revPBE single point with band energies, 2 runs (2 atoms, 6×6×6 k-mesh): 2 s (bands at 2 k-points) and 3 s (bands at 68 k-points) on 4 vCPUs (Intel Xeon).", "Together these used 76 vCPU-seconds."]}}